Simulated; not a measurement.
{"formula": "CaGeF6", "space_group": "R-3", "property": "Seebeck coefficient against doping and temperature", "of": {"carriers": "electrons"}, "method": {"name": "Boltzmann equation at a constant relaxation time, on HSE06's bands with spin–orbit coupling, as our own script fitted them to its levels and r²SCAN's", "program": "The DFT code and BoltzTraP2 26.3.1", "known_error": "In our only tests with gaps over 1 eV in r²SCAN, on three oxides and TiCoSb, whose gaps reach 2.2 eV, it fell short of all 14 measured coefficients, typically by a third."}, "notes": ["BoltzTraP2 interpolated the bands from 91 k-points that symmetry leaves distinct, and misses further points near the edges by about 1 meV.", "Each mass is that of one parabolic band with as many electrons and the same conductivity or Seebeck coefficient.", "The values without an axis are for grains of all orientations side by side.", "While one sign of carrier conducts, the coefficient depends on how the relaxation time changes with energy, and not on its length. The second set of values has scattering in proportion to the density of states, which in doped crystals missed measurements by more, nearly always falling short, and sometimes had the wrong sign.", "The highest power factor is sought among the dopings of 10¹⁷ to 10²¹ per cm³ that give the coefficient the carriers' own sign, and leave the Fermi level within 0.5 eV of the gap.", "Doping only moves the Fermi level in the static crystal's bands, which is crude at 10²¹ per cm³. Phonon drag and polarons are left out, and whether the crystal can be so doped or so heated isn't calculated.", "The remaining notes are on the crystal's structure and ground state.", "The gap of a halide in r²SCAN is typically 25 to 35% too narrow, by our tests."], "structure": {"cell": {"a": 5.293, "c": 14.172}, "sites": [["Ca", "3a", 0, 0, 0], ["Ge", "3b", 0, 0, 0.5], ["F", "18f", 0.0433, 0.4044, 0.2402]], "relaxed_in": "r²SCAN", "starting_structure": "a calculated one, made by putting other elements into a structure from the Materials Project or the Crystallography Open Database and relaxing it with the learned potential PET-OMat"}, "values": {"net_doping_per_cm3": [1e+18, 1e+19, 1e+20, 1e+21], "seebeck_coefficient_microvolt_per_K": {"300 K": [-438, -245, -87, -20], "600 K": [-529, -332, -151, -41], "900 K": [-582, -384, -196, -60]}, "seebeck_coefficient_with_scattering_by_density_of_states_microvolt_per_K": {"300 K": [-388, -200, -59, -7], "600 K": [-479, -284, -111, -15], "900 K": [-531, -334, -150, -24]}, "seebeck_coefficient_by_axis_microvolt_per_K": {"a": {"300 K": [-438, -245, -87, -20], "600 K": [-528, -332, -151, -41], "900 K": [-582, -384, -196, -60]}, "c": {"300 K": [-438, -245, -87, -20], "600 K": [-529, -332, -151, -41], "900 K": [-582, -384, -196, -60]}}, "conductivity_over_relaxation_time_1e18_per_ohm_m_s": {"300 K": [0.042, 0.42, 4.1, 34], "600 K": [0.041, 0.41, 4.0, 33], "900 K": [0.04, 0.4, 3.9, 33]}, "conductivity_over_relaxation_time_by_axis_1e18_per_ohm_m_s": {"a": {"300 K": [0.042, 0.42, 4.1, 33], "600 K": [0.041, 0.41, 4.0, 33], "900 K": [0.039, 0.39, 3.8, 32]}, "c": {"300 K": [0.044, 0.43, 4.2, 35], "600 K": [0.042, 0.42, 4.1, 34], "900 K": [0.041, 0.41, 4.0, 33]}}, "fermi_level_above_the_conduction_band_bottom_eV": {"300 K": [-0.07, 0.0, 0.11, 0.5], "600 K": [-0.19, -0.06, 0.09, 0.49], "900 K": [-0.33, -0.15, 0.06, 0.48]}, "conductivity_mass_in_electron_masses": {"300 K": [0.66, 0.67, 0.69, 0.84], "600 K": [0.68, 0.69, 0.7, 0.85], "900 K": [0.71, 0.71, 0.72, 0.86]}, "seebeck_mass_in_electron_masses": {"300 K": [0.65, 0.65, 0.66, 0.68], "600 K": [0.66, 0.66, 0.66, 0.68], "900 K": [0.66, 0.66, 0.67, 0.68]}, "highest_power_factor_over_relaxation_time_1e10_W_per_m_K2_s": {"300 K": 3.3, "600 K": 9.2, "900 K": 16}, "doping_at_that_power_factor_per_cm3": {"300 K": 5e+19, "600 K": 1e+20, "900 K": 2e+20}, "seebeck_coefficient_at_that_power_factor_microvolt_per_K": {"300 K": -129, "600 K": -135, "900 K": -138}, "gap_of_these_bands_eV": 8.98}, "ground_state": {"method": "r²SCAN", "program": "dft", "energy_above_hull_meV_per_atom": 0, "magnetic_order": "none"}, "notes_on_the_results": {"notes": ["The bands are r²SCAN's, corrected by a fit to HSE06's own levels at 50 k-points. Near the edges the fit misses a point that is left out of it by about 1 meV, on average.", "The bands have a gap of 8.98 eV, against a gap of 7.48 eV in r²SCAN with spin–orbit coupling.", "Within 0.3 eV of their bottom, the conduction bands have minima at Γ (one valley)."]}, "run_times": {"this_property": ["r²SCAN+SOC single point with band energies, 3 runs (8 atoms, 98 k-points): from 5 s (bands at 14 k-points) to 15 s (bands at 68 k-points) on 16 vCPUs (Intel Xeon), summing to 30 s.", "r²SCAN+SOC single point with band energies (8 atoms, 98 k-points, bands at 3 k-points): 18 s on 4 vCPUs (Intel Xeon).", "Gaussian-process model of a hybrid's correction to the bands, 3 runs: 1 to 2 s each on 4 vCPUs (AMD EPYC), summing to 4 s.", "HSE06+SOC single point with band energies, 2 runs (8 atoms, 4×4×4 k-mesh, light settings): 52 s (bands at 16 k-points) and 78 s (bands at 20 k-points) on 16 vCPUs (Intel Xeon).", "BoltzTraP2, band interpolation and Boltzmann transport (8 atoms, 12 bands, 91 irreducible k-points): 11 s on 4 vCPUs (AMD EPYC).", "BoltzTraP2, band interpolation and search for valleys (8 atoms, 12 bands, 91 irreducible k-points): 4 s on 4 vCPUs (AMD EPYC).", "Together these used 45 vCPU-minutes."]}}